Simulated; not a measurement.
{"formula": "PdPtBi4", "space_group": "P4/mmm", "property": "relaxed structure and formation energy", "method": {"name": "r²SCAN+rVV10", "program": "dft"}, "notes": ["A learned potential took the relaxation's first steps, and DFT finished it. No distortion of lower symmetry was looked for, except any that an order of spins or orbitals brings, so the crystal may be unstable against one.", "The values with spin–orbit coupling rest on a further run, with no atom moved. All the others leave it out. In our tests on four compounds of Pb, formation energies lay 0.12 eV per atom below measured enthalpies on average without the coupling, and 0.03 below with it.", "The hull is built from a list of measured and predicted phases of these elements, in the same method. Most of those were relaxed by a learned potential and then loosely by DFT, which in a few left the potential's cell as it was.", "In our tests the cohesive energies of 22 transition metals missed by 0.4 eV per atom on average, and a compound carries its elements' errors in proportion.", "Without spin–orbit coupling, which lowers free atoms of Tl, Pb, Bi and Po, the cohesive energy is too high.", "The states at the Fermi level are averaged over about 0.1 eV.", "The formation energy is relative to fcc Pd (ferromagnetic in r²SCAN+rVV10, unlike the real metal; the moments lower that metal by about 10 meV per Pd atom), fcc Pt and rhombohedral Bi."], "structure": {"cell": {"a": 4.785, "c": 6.782}, "sites": [["Pd", "1a", 0, 0, 0], ["Pt", "1d", 0.5, 0.5, 0.5], ["Bi", "4i", 0, 0.5, 0.251]], "relaxed_in": "r²SCAN+rVV10", "before_relaxation": {"source": "a calculated one from the Open Quantum Materials Database", "space_group": "P4/mmm", "cell": {"a": 4.837, "c": 6.849}, "sites": [["Pd", "1a", 0, 0, 0], ["Pt", "1d", 0.5, 0.5, 0.5], ["Bi", "4i", 0, 0.5, 0.2505]]}}, "values": {"formation_energy_eV_per_atom": -0.212, "energy_above_hull_meV_per_atom": 36, "cohesive_energy_eV_per_atom": 3.67, "band_gap_eV": 0.0, "states_at_fermi_level_per_eV_per_atom": 0.33, "unenhanced_sommerfeld_coefficient_mJ_per_K2_per_mol_of_atoms": 0.77, "density_g_per_cm3": 12.16, "volume_Å3_per_atom": 25.88, "magnetic_order": "none", "formation_energy_with_spin_orbit_eV_per_atom": -0.126, "band_gap_with_spin_orbit_eV": 0.0, "states_at_fermi_level_with_spin_orbit_per_eV_per_atom": 0.35, "dimensions_of_bonding": 3, "is_polar": false, "nearest_neighbours_Å": {"Pt–Bi": 2.93, "Pd–Bi": 2.94}, "neighbours": {"Pd": "8 Bi at 2.94 Å [cube]", "Pt": "8 Bi at 2.93 Å [cube]", "Bi": "2 Pt at 2.93 Å, 2 Pd at 2.94 Å and 6 Bi (5 at 3.38 and 1 at 3.40 Å)"}, "lowest_mixture_of_other_formulas": [{"formula": "PdBi2", "space_group": "Fm-3m", "share_of_atoms": 0.5, "formation_energy_eV_per_atom": -0.222, "structure_is_from": "Alexandria"}, {"formula": "PtBi2", "space_group": "Pbca", "share_of_atoms": 0.5, "formation_energy_eV_per_atom": -0.274, "structure_is_from": "the Materials Project"}], "energy_above_that_mixture_meV_per_atom": 36}, "notes_on_the_results": {"notes": ["Another structure of this formula, one from Alexandria in space group P2_1/c, lies 21 meV per atom below the crystal. That structure has a formation energy of −0.233 eV per atom and 25.5 Å³ per atom, and is listed with 12 atoms in its primitive cell. On its own mesh of k-points, that structure's gap is zero in r²SCAN+rVV10.", "The PdBi₂ in the mixture lies 8 meV per atom below a measured form, which is in space group C2/m (COD 9012855).", "The relaxed crystal is itself among the listed phases, one from OQMD.", "No lower state came from starting with parallel spins."], "on_the_method": {"known_error": "On compounds with a large volume per atom in our tests, it missed measured formation enthalpies by 0.06 eV per atom and volumes by 1.7% on average. Its competing phases and elements may have used any of our builds. Put on one zero, their energies agreed within 0.13 meV per atom in nine of ten, but about one magnetic run in fifty ended in another state."}}, "run_times": {"relaxation_and_ground_state": ["The learned potential PET-MAD, first guess at the structure, which DFT may not use (6 atoms): 12 s on 4 vCPUs (AMD EPYC).", "r²SCAN+rVV10 single point, 5 runs (6 atoms): from 9 s (216 k-points, spin-polarised, light settings) to 20 s (576 k-points) on 4 vCPUs (Intel Xeon), summing to 70 s.", "r²SCAN+rVV10 relaxation (6 atoms, 256 k-points, 4 steps): 19 s on 4 vCPUs (Intel Xeon).", "r²SCAN+rVV10 single point with band energies (6 atoms, 256 k-points, bands at 157 k-points): 5 s on 16 vCPUs (AMD EPYC).", "r²SCAN+rVV10 single point with density of states (6 atoms, 108 k-points, 864-point k-mesh for the density of states): 14 s on 4 vCPUs (Intel Xeon).", "r²SCAN+rVV10+SOC single point with density of states (6 atoms, 108 k-points, 864-point k-mesh for the density of states): 12 s on 16 vCPUs (AMD EPYC).", "Together these used 12 vCPU-minutes."]}}